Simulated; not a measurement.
{"formula": "C20H13N3S", "space_group": "P-1", "property": "orbital make-up of the electronic states", "method": {"name": "r²SCAN+rVV10, with Löwdin's projections of the states", "program": "our DFT code", "known_error": "In our tests on 61 crystals, our DFT code and VASP agreed within 0.05 eV on a centre and 1 point on a share nine times in ten, but another choice of orbitals often changes a share by 10 to 60% of itself, and typically moves a centre by 0.1 eV, or by 0.3 for an early metal's d and 0.7 for a metal's p."}, "notes": ["Our DFT code projects the states on free atoms' orbitals, made orthogonal by Löwdin's method, and our own script averages over energy, so counts and shares are approximate.", "A shell's centre is the mean energy of the middle 80% of its filled states, over all its element's atoms, and its marks are the means around their 10% and 90% points. Its count includes its share of the bonds, so a formally empty shell has one too.", "What a shell has below the lowest energy that is counted, as in the 2s bands of N, O and F, is left out, so its count can be short.", "Energies are from the valence-band top, and states are counted down to −12 eV. A shell may have gaps between its marks, so its centre is a mean and needn't be a level. Weight in a distant band can pull a mark far out, and the centre too.", "The shares of the highest filled and the lowest empty state are means over any states that are degenerate with them. Those within 0.3 eV can differ, since a flatter band nearby can outweigh that state.", "The rest of the states lies in shells that aren't named, such as most elements' outer s, or in no orbital, as between the atoms.", "The remaining notes are on the crystal's structure and ground state.", "In a crystal of molecules, the gap in r²SCAN+rVV10 was typically 35 to 45% narrower than by G₀W₀ in our tests."], "values": {"filled_shells": {"C 2p": {"electrons_per_atom": 2.7, "centre_eV": -5.18, "lower_mark_eV": -9.5, "upper_mark_eV": -1.3}, "H 1s": {"electrons_per_atom": 0.7, "centre_eV": -6.27, "lower_mark_eV": -9.9, "upper_mark_eV": -3.6}, "N 2p": {"electrons_per_atom": 3.2, "centre_eV": -4.59, "lower_mark_eV": -9.2, "upper_mark_eV": -1.1}, "S 3p": {"electrons_per_atom": 3.8, "centre_eV": -3.85, "lower_mark_eV": -7.6, "upper_mark_eV": -0.9}}, "shares_within_0.3_eV_of_the_valence_band_top_percent": {"C 2p": 93, "N 2p": 4, "S 3p": 1, "the rest": 1}, "shares_within_0.3_eV_of_the_conduction_band_bottom_percent": {"C 2p": 76, "N 2p": 17, "S 3p": 2, "the rest": 4}, "shares_of_the_highest_filled_state_percent": {"C 2p": 94, "N 2p": 3, "S 3p": 1, "the rest": 1}, "shares_of_the_lowest_empty_state_percent": {"C 2p": 87, "N 2p": 5, "S 3p": 4, "the rest": 4}}, "structure": {"cell": {"a": 8.006, "b": 9.76, "c": 10.168, "alpha": 75.33, "beta": 79.49, "gamma": 84.21}, "sites": [["C", "2i", -0.0013, 0.1452, 0.2965], ["C", "2i", 0.0119, 0.5291, 0.1827], ["C", "2i", 0.0281, 0.1843, 0.1522], ["C", "2i", 0.0272, 0.6742, 0.3406], ["C", "2i", 0.0627, 0.4121, 0.7066], ["C", "2i", 0.0646, 0.8704, 0.9229], ["C", "2i", 0.1223, 0.9503, 0.6307], ["C", "2i", 0.1772, 0.5562, 0.1175], ["C", "2i", 0.1878, 0.9663, 0.8522], ["C", "2i", 0.1943, 0.7045, 0.2761], ["C", "2i", 0.2154, 0.0052, 0.7064], ["C", "2i", 0.2669, 0.6446, 0.1639], ["C", "2i", 0.301, 0.042, 0.8967], ["C", "2i", 0.3086, 0.7907, 0.3062], ["C", "2i", 0.3872, 0.1829, 0.5283], ["C", "2i", 0.393, 0.1242, 0.7819], ["C", "2i", 0.4363, 0.1907, 0.3008], ["C", "2i", 0.4625, 0.7968, 0.2218], ["C", "2i", 0.4826, 0.3864, 0.3833], ["C", "2i", 0.4937, 0.3259, 0.2721], ["H", "2i", 0.0295, 0.2818, 0.5726], ["H", "2i", 0.0409, 0.8414, 0.0344], ["H", "2i", 0.0598, 0.5401, 0.8513], ["H", "2i", 0.0717, 0.1911, 0.3528], ["H", "2i", 0.1246, 0.2584, 0.0986], ["H", "2i", 0.1445, 0.9801, 0.5196], ["H", "2i", 0.192, 0.4345, 0.6568], ["H", "2i", 0.2344, 0.5102, 0.0321], ["H", "2i", 0.2781, 0.8467, 0.3877], ["H", "2i", 0.3196, 0.0316, 1.0014], ["H", "2i", 0.433, 0.1381, 0.219], ["H", "2i", 0.4601, 0.6168, 0.832], ["H", "2i", 0.4846, 0.5049, 0.63], ["N", "2i", 0.3404, 0.1043, 0.6639], ["N", "2i", 0.3832, 0.1174, 0.429], ["N", "2i", 0.4278, 0.316, 0.5122], ["S", "2i", 0.4726, 0.6972, 0.0997]], "relaxed_in": "r²SCAN+rVV10", "starting_structure": "a measured one from the Crystallography Open Database"}, "ground_state": {"method": "r²SCAN+rVV10", "program": "our DFT code", "energy_above_hull_meV_per_atom": 224, "magnetic_order": "none"}, "notes_on_the_results": {"notes": ["The remaining notes are on the crystal's structure and ground state.", "Its volume ends 6% smaller than in the measured structure from which it began. The calculation leaves out thermal and zero-point expansion."]}, "run_times": {"this_property": ["Our DFT code, r²SCAN+rVV10 single point with density of states (74 atoms, 36 k-points, 252-point k-mesh for the density of states): 11 min on 16 vCPUs (Intel Xeon)."]}}